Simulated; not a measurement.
{"formula": "HfZrBiP", "space_group": "P-3m1", "property": "electric field gradients and quadrupole couplings", "method": {"name": "r²SCAN", "program": "dft", "known_error": "In our tests on 74 crystals, 83 quadrupole couplings of various elements lay typically 10% from the measured ones, and within 25% four times in five, though small ones can be far off."}, "notes": ["The gradients are for atoms at rest. Vzz is the tensor's principal value of largest size. A coupling is the size of eQVzz/h, for the isotope's tabulated quadrupole moment Q (Stone, IAEA, INDC(NDS)-0833, 2021, and for Bi arXiv:2503.19488). A site's number counts its element's sites in the structure's order. The gradients are calculated with harder PAW data than usual, which can change the gradients at elements other than Bi by about a tenth.", "Spin–orbit coupling is left out, which can move the gradients at and beside Hf and Bi. In our tests it moved some heavy elements' by next to nothing, and Bi's in Bi₂Se₃ by over half."], "caution": "Some of these results are doubtful; see the notes after them.", "structure": {"cell": {"a": 3.852, "c": 13.466}, "sites": [["Hf", "2d", "1/3", "2/3", 0.0969], ["Zr", "2d", "1/3", "2/3", 0.4004], ["Bi", "2d", "1/3", "2/3", 0.7528], ["P", "1a", 0, 0, 0], ["P", "1b", 0, 0, 0.5]], "relaxed_in": "r²SCAN", "starting_structure": "a calculated one from the Open Quantum Materials Database"}, "values": {"sites": {"Hf": {"Vzz_1e21_V_per_m2": -4.63, "asymmetry": 0.0, "isotope": "177Hf", "quadrupole_coupling_size_MHz": 377, "highest_NQR_line_MHz": 80.8}, "Zr": {"Vzz_1e21_V_per_m2": -1.05, "asymmetry": 0.0, "isotope": "91Zr", "quadrupole_coupling_size_MHz": 4.46, "highest_NQR_line_MHz": 1.34}, "Bi": {"Vzz_1e21_V_per_m2": -14.2, "asymmetry": 0.0, "Vzz_axis": "along c", "isotope": "209Bi", "quadrupole_coupling_size_MHz": 145, "highest_NQR_line_MHz": 24.1}, "P1": {"Vzz_1e21_V_per_m2": -0.12, "asymmetry": 0.0}, "P2": {"Vzz_1e21_V_per_m2": 0.38, "asymmetry": 0.0}}}, "ground_state": {"method": "r²SCAN", "program": "dft", "energy_above_hull_meV_per_atom": 0, "magnetic_order": "none"}, "notes_on_the_results": {"notes": ["By Löwdin's projections, Bi's p orbital along the axis of Vzz holds 1.28 electrons, and the two across it 1.19 each on average. These counts move charge from anions to cations, so they compare only between sites with like neighbours, and to about 0.03 electron. In our tests an imbalance of under 0.2 electron followed the gradient poorly.", "At Hf, Zr, P1 and P2, a coarser mesh of k-points may change the gradient by up to a quarter, or by 0.04 × 10²¹ V/m² where it is small."]}, "run_times": {"this_property": ["r²SCAN single point with electric field gradients, 2 runs (8 atoms, 800 eV cutoff): 20 s (1,445 k-points) and 41 s (2,592 k-points) on 16 vCPUs (AMD EPYC).", "r²SCAN single point (8 atoms, 676 k-points): 24 s on 4 vCPUs (AMD EPYC).", "Together these used 18 vCPU-minutes."]}}